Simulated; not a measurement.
{"material": "amorphous SiO₂/largely crystalline HfO₂ with an oxide layer of 75% Ge and 25% Ti", "family": "dipole layers between amorphous silica and largely crystalline hafnia", "design": {"dopant": "Ge", "codopant": "Ti", "share": 25}, "added_cations_1e14_per_cm2": {"Ge": 5.44, "Ti": 1.81}, "method": "Learned potentials made this structure. NEP89 quenched the two films, and PET-MAD relaxed them, and then, with every mass set to 25 u, melted the middle of the stack at 5000 K, held it at 3200 K for 4.5 ps, cooled it to 1400 K in 9 ps and then to 100 K, and relaxed it. r²SCAN at 500 eV (PAW, Γ point, dipole correction) then relaxed it for up to 12 steps, towards 0.12 eV/Å. Atoms tagged 0 stayed where the potentials put them, and those tagged 2 moved as one body. The undoped stacks' and crystalline oxides' values were calculated beforehand in the DFT code, with the same PAW files. A threshold shift is the vacuum step of a blank, which is the same stack with a layer of HfO₂, less this stack's.", "check_against_measurements": "This method missed its check: for six elements, differences between mean shifts were 0.32 V off, where 0.25 was allowed and predicting no change gives 0.44. That supports a large change's direction, and not its size. The other quantities are unchecked. No measured shift was compared for Ge. Measured with Ti alone, in other stacks: about +0.25 V for 1 nm of its oxide (Maeng et al., Applied Physics Letters 96, 082905, 2010).", "limits": "There is no silicon channel, gate metal or fixed charge, and the layer was put at the interface by hand. The potentials have no explicit long-range electrostatics. PET-MAD's energies favour large dipoles more than r²SCAN's do, so it probably exaggerates differences between layers. The slab's free faces can set its gap. The melt's height is fixed by an assumed volume for each oxide, which the added thickness mostly repeats.", "note": "This is one small glass. Its step scatters from glass to glass by 0.6 to 1.2 V, depending on the layer, so only the mean of many is a prediction. A state's shares are as the DFT code divides it among the atoms, and another division would give other shares.", "zero_of_the_shifts": "The blank only adds HfO₂ to HfO₂, which should shift nothing, yet its vacuum step lies 0.26 ± 0.05 V from that of the stack with no layer, for an unknown cause. So the zero of these shifts is unsure by about that much, and those from the blank were mostly more negative than the measured ones. This layer's mean shift is negative from the blank and positive from the stack with no layer, so the calculation doesn't show which way it moves a threshold.", "threshold_shift_of_all_cells_V": {"mean": -0.03, "standard_error": 0.064, "cells": 124, "mean_from_the_stack_with_no_layer": 0.237}, "r2SCAN": {"vacuum_step_hafnia_less_silica_eV": -1.646, "slab_gap_eV": 3.773, "highest_filled_state_shares": {"O": 0.95, "Si": 0.0, "Hf": 0.04, "Ge": 0.0, "Ti": 0.0}, "lowest_empty_state_shares": {"O": 0.2, "Si": 0.01, "Hf": 0.03, "Ge": 0.02, "Ti": 0.75}, "threshold_shift_V": 0.63, "largest_force_left_eV_per_angstrom": 0.081, "dopants": {"Ge": {"effective_coordination_number": 3.95, "oxygen_bond_angstrom": 1.75, "share_of_its_oxygens_on_Si": 0.25, "share_of_its_oxygens_on_Hf": 0.5}, "Ti": {"effective_coordination_number": 4.12, "oxygen_bond_angstrom": 1.854, "share_of_its_oxygens_on_Si": 0.3, "share_of_its_oxygens_on_Hf": 0.5}}, "Si_O_Si_bridges": 44, "oxygens_on_one_Si": 8, "O_O_bonds": 0}, "structure_from_the_learned_potentials": {"cell_angstrom": [10.5, 10.5, 29.0], "elements": "O Si O O O Si Si Si Si O O Si O O O O Si O O O O O O Si O Si O O O O O Si O O O O Si O O Si O O Si O Si Si O O O Si Si Si Si O Si Si O Si O O O Si Si O O O O O O O O O O Hf O O O Hf Hf Hf O O O Hf O O O O Hf Hf Hf Hf O Hf Hf O O O O O Hf Hf O O O Hf Hf Hf O O O O O O O Hf O O O O O O O Hf O O Hf Hf Hf O O Hf O O O O Hf O O O O O O Hf O Ge Ti O O O Ti O O Ge O O O O O O O Ge O O Ge Ge O Ge", "tags": "100111011111110000011000110101110111101010111000010100011101000001110001222211122121211111112122112221212221222211121112211212122111221122112212111111111111111111111111", "positions_angstrom": [[4.871, 9.326, 12.465], [4.524, 10.298, 5.838], [1.972, 4.996, 6.384], [3.215, 9.932, 10.13], [1.904, 5.093, 10.571], [4.156, 2.809, 12.536], [3.104, 3.962, 6.954], [10.153, 6.571, 13.762], [5.642, 9.116, 11.046], [0.949, 9.017, 9.788], [6.799, 8.321, 14.114], [0.275, 9.548, 13.146], [3.271, 2.129, 13.748], [7.332, 3.383, 10.774], [4.598, 0.019, 7.476], [3.506, 0.895, 5.175], [0.924, 6.164, 6.849], [7.426, 4.479, 6.231], [9.435, 8.549, 8.548], [0.699, 5.742, 12.823], [7.229, 9.158, 11.345], [1.912, 10.171, 6.78], [0.801, 6.593, 8.418], [9.848, 1.529, 6.182], [0.272, 8.058, 13.787], [7.113, 6.801, 13.67], [3.828, 8.836, 5.614], [7.97, 1.132, 12.029], [4.62, 3.964, 6.287], [4.066, 4.886, 15.738], [4.614, 5.216, 10.588], [0.083, 7.739, 9.326], [3.237, 8.404, 8.133], [6.674, 5.749, 14.854], [6.121, 6.393, 12.469], [2.296, 7.531, 11.407], [2.086, 9.099, 10.934], [7.57, 10.186, 7.431], [7.479, 3.078, 13.564], [2.565, 8.672, 6.658], [9.609, 9.63, 12.052], [9.697, 3.078, 6.589], [7.062, 2.441, 12.095], [5.168, 7.676, 10.457], [5.757, 6.274, 10.916], [2.15, 1.126, 6.058], [9.974, 0.565, 7.495], [9.91, 5.659, 6.465], [6.497, 2.114, 6.818], [3.302, 4.444, 10.101], [7.138, 0.727, 6.248], [8.378, 10.278, 11.285], [8.919, 4.444, 6.937], [8.658, 4.427, 8.556], [4.135, 9.626, 8.761], [7.329, 4.422, 9.497], [5.52, 9.902, 9.617], [1.213, 6.294, 11.383], [6.092, 4.233, 8.433], [1.636, 9.866, 12.298], [2.488, 2.455, 6.954], [8.942, 10.105, 8.314], [6.124, 3.7, 6.89], [1.508, 7.546, 6.175], [8.492, 1.073, 5.403], [7.114, 5.892, 10.121], [8.73, 0.226, 9.776], [10.34, 6.858, 10.674], [3.309, 4.565, 8.419], [6.03, 0.002, 5.302], [0.724, 1.404, 5.325], [3.394, 3.101, 11.101], [3.581, 2.833, 22.007], [5.331, 3.95, 22.288], [0.084, 5.36, 21.807], [5.324, 5.321, 23.757], [1.73, 4.347, 20.169], [7.094, 0.553, 19.71], [7.075, 5.7, 19.696], [7.084, 1.367, 23.398], [7.081, 0.11, 21.816], [8.848, 1.587, 19.887], [1.83, 0.07, 23.77], [5.445, 3.095, 18.186], [7.078, 8.084, 21.999], [5.443, 9.491, 20.138], [7.176, 7.216, 18.212], [2.026, 6.803, 19.621], [1.764, 8.366, 18.318], [3.638, 0.195, 19.767], [0.102, 5.722, 19.726], [2.057, 2.673, 17.671], [3.569, 5.361, 21.807], [8.8, 3.089, 18.32], [8.834, 3.948, 22.291], [8.827, 5.323, 23.758], [6.032, 3.177, 15.791], [5.371, 4.183, 20.094], [8.836, 0.071, 23.768], [5.331, 0.071, 23.771], [5.328, 9.201, 22.298], [3.554, 5.455, 19.693], [3.578, 0.109, 21.814], [4.753, 4.184, 13.201], [0.083, 2.834, 22.009], [3.574, 6.612, 23.392], [1.831, 3.951, 22.295], [0.203, 0.676, 19.733], [0.082, 0.111, 21.81], [0.077, 8.085, 22.002], [5.335, 2.514, 23.818], [1.823, 7.764, 23.822], [8.889, 4.264, 20.096], [5.257, 6.749, 19.843], [3.927, 2.0, 16.844], [3.582, 1.364, 23.398], [10.162, 4.811, 17.909], [8.828, 6.803, 20.044], [7.116, 9.779, 18.13], [1.834, 2.513, 23.825], [5.329, 7.761, 23.82], [0.009, 7.322, 18.291], [4.053, 6.882, 17.682], [7.076, 6.614, 23.387], [1.811, 6.436, 16.654], [7.074, 5.36, 21.803], [5.417, 8.265, 18.396], [8.829, 9.202, 22.294], [0.083, 1.362, 23.398], [1.786, 9.513, 20.146], [1.513, 8.928, 16.291], [8.833, 8.325, 18.584], [7.085, 2.834, 22.004], [8.824, 7.763, 23.819], [7.036, 4.408, 18.145], [2.159, 1.49, 19.439], [1.827, 9.202, 22.295], [3.576, 8.084, 22.008], [1.728, 1.115, 16.192], [3.538, 4.012, 18.28], [1.828, 5.322, 23.769], [8.832, 2.514, 23.825], [8.788, 9.567, 20.154], [0.077, 6.615, 23.392], [5.77, 8.855, 16.292], [3.476, 6.47, 16.081], [4.962, 8.889, 14.295], [5.504, 1.966, 12.158], [0.047, 0.035, 14.39], [8.639, 6.592, 13.215], [0.362, 10.168, 16.173], [8.858, 2.85, 16.219], [1.428, 3.785, 16.155], [3.297, 1.282, 15.317], [0.133, 2.154, 18.247], [3.611, 9.413, 18.246], [7.125, 1.886, 18.106], [7.157, 0.661, 15.242], [8.943, 9.17, 16.436], [4.058, 10.308, 14.927], [0.168, 9.905, 18.195], [7.29, 9.741, 16.257], [10.005, 5.869, 15.213], [5.16, 1.524, 19.538], [7.556, 2.392, 15.221], [5.457, 4.515, 14.758], [3.885, 7.471, 14.715], [0.533, 5.215, 16.421]]}, "structure_after_r2SCAN": {"cell_angstrom": [10.5, 10.5, 29.0], "elements": "O Si O O O Si Si Si Si O O Si O O O O Si O O O O O O Si O Si O O O O O Si O O O O Si O O Si O O Si O Si Si O O O Si Si Si Si O Si Si O Si O O O Si Si O O O O O O O O O O Hf O O O Hf Hf Hf O O O Hf O O O O Hf Hf Hf Hf O Hf Hf O O O O O Hf Hf O O O Hf Hf Hf O O O O O O O Hf O O O O O O O Hf O O Hf Hf Hf O O Hf O O O O Hf O O O O O O Hf O Ge Ti O O O Ti O O Ge O O O O O O O Ge O O Ge Ge O Ge", "tags": "100111011111110000011000110101110111101010111000010100011101000001110001222211122121211111112122112221212221222211121112211212122111221122112212111111111111111111111111", "positions_angstrom": [[4.944, 9.557, 12.323], [4.524, 10.298, 5.838], [1.972, 4.996, 6.384], [3.21, 10.034, 10.053], [1.951, 5.179, 10.602], [4.269, 3.049, 12.488], [3.104, 3.962, 6.954], [10.19, 6.894, 13.65], [5.727, 9.262, 10.939], [0.967, 9.068, 9.727], [6.918, 8.682, 13.964], [0.357, 9.808, 13.046], [3.317, 2.519, 13.7], [7.35, 3.452, 10.721], [4.598, 0.019, 7.476], [3.506, 0.895, 5.175], [0.924, 6.164, 6.849], [7.426, 4.479, 6.231], [9.435, 8.549, 8.548], [0.778, 5.976, 12.854], [7.309, 9.227, 11.237], [1.912, 10.171, 6.78], [0.801, 6.593, 8.418], [9.848, 1.529, 6.182], [0.356, 8.354, 13.752], [7.207, 7.165, 13.492], [3.828, 8.836, 5.614], [7.971, 1.214, 12.011], [4.62, 3.964, 6.287], [4.228, 5.318, 15.579], [4.61, 5.421, 10.516], [0.11, 7.771, 9.305], [3.237, 8.404, 8.133], [6.822, 6.11, 14.689], [6.165, 6.715, 12.345], [2.353, 7.655, 11.365], [2.106, 9.203, 10.863], [7.57, 10.186, 7.431], [7.651, 3.357, 13.406], [2.565, 8.672, 6.658], [9.674, 9.779, 11.98], [9.697, 3.078, 6.589], [7.134, 2.568, 12.064], [5.22, 7.848, 10.297], [5.782, 6.447, 10.811], [2.15, 1.126, 6.058], [9.974, 0.565, 7.495], [9.91, 5.659, 6.465], [6.497, 2.114, 6.818], [3.342, 4.554, 10.071], [7.138, 0.727, 6.248], [8.417, 10.391, 11.239], [8.919, 4.444, 6.937], [8.658, 4.427, 8.556], [4.135, 9.626, 8.761], [7.326, 4.481, 9.467], [5.528, 10.08, 9.568], [1.285, 6.41, 11.376], [6.092, 4.233, 8.433], [1.708, 10.051, 12.183], [2.488, 2.455, 6.954], [8.942, 10.105, 8.314], [6.124, 3.7, 6.89], [1.508, 7.546, 6.175], [8.492, 1.073, 5.403], [7.126, 5.97, 10.052], [8.754, 0.321, 9.732], [10.396, 6.932, 10.677], [3.309, 4.565, 8.419], [6.03, 0.002, 5.302], [0.724, 1.404, 5.325], [3.525, 3.231, 11.044], [3.747, 3.484, 21.756], [5.497, 4.6, 22.037], [0.25, 6.01, 21.555], [5.49, 5.971, 23.506], [1.892, 4.943, 19.916], [7.242, 1.119, 19.449], [7.241, 6.272, 19.438], [7.25, 2.017, 23.146], [7.248, 0.761, 21.564], [8.981, 2.181, 19.662], [1.996, 0.721, 23.518], [5.593, 3.65, 17.947], [7.244, 8.734, 21.747], [5.604, 10.088, 19.888], [7.327, 7.775, 17.985], [2.191, 7.391, 19.403], [1.933, 8.941, 18.118], [3.799, 0.795, 19.512], [0.272, 6.313, 19.48], [2.199, 3.213, 17.477], [3.735, 6.011, 21.555], [8.944, 3.645, 18.113], [9.001, 4.599, 22.04], [8.994, 5.974, 23.507], [6.172, 3.586, 15.629], [5.531, 4.791, 19.844], [9.002, 0.722, 23.516], [5.498, 0.722, 23.52], [5.495, 9.852, 22.047], [3.718, 6.038, 19.432], [3.744, 0.76, 21.563], [4.906, 4.458, 13.044], [0.25, 3.484, 21.758], [3.741, 7.262, 23.14], [1.998, 4.602, 22.043], [0.327, 1.247, 19.485], [0.249, 0.762, 21.559], [0.243, 8.736, 21.75], [5.501, 3.164, 23.566], [1.99, 8.414, 23.57], [9.028, 4.871, 19.865], [5.408, 7.336, 19.606], [4.056, 2.43, 16.724], [3.749, 2.015, 23.146], [10.32, 5.337, 17.714], [8.992, 7.397, 19.808], [7.267, 10.319, 17.878], [2.0, 3.164, 23.574], [5.495, 8.412, 23.568], [0.187, 7.885, 18.066], [4.116, 7.423, 17.472], [7.242, 7.265, 23.136], [1.893, 6.881, 16.354], [7.24, 6.01, 21.551], [5.547, 8.81, 18.173], [8.995, 9.852, 22.043], [0.249, 2.013, 23.147], [1.944, 10.108, 19.899], [1.675, 9.414, 16.082], [8.999, 8.877, 18.362], [7.251, 3.485, 21.753], [8.991, 8.414, 23.567], [7.193, 4.961, 17.9], [2.299, 2.068, 19.242], [1.993, 9.852, 22.044], [3.743, 8.735, 21.756], [1.834, 1.577, 16.06], [3.687, 4.562, 18.047], [1.994, 5.972, 23.517], [8.999, 3.165, 23.573], [8.965, 10.178, 19.901], [0.243, 7.266, 23.14], [5.898, 9.302, 16.091], [3.576, 6.886, 15.888], [5.068, 9.269, 14.148], [5.579, 2.122, 12.236], [0.156, 0.422, 14.183], [8.721, 6.946, 13.002], [0.499, 10.634, 15.963], [9.031, 3.296, 16.028], [1.553, 4.24, 15.912], [3.417, 1.661, 15.231], [0.28, 2.725, 18.053], [3.771, 9.982, 18.01], [7.268, 2.437, 17.872], [7.297, 1.078, 15.058], [9.09, 9.592, 16.214], [4.145, 10.694, 14.771], [0.294, 10.456, 17.953], [7.44, 10.143, 16.026], [9.945, 6.247, 15.109], [5.317, 2.113, 19.319], [7.707, 2.797, 15.087], [5.585, 4.904, 14.577], [4.008, 7.849, 14.512], [0.633, 5.648, 16.182]]}, "run_times": ["melt and quench of 2 cells with the learned potential PET-MAD, 64 runs (168 atoms): 2,478 to 6,967 s each on 4 vCPUs (AMD EPYC, Intel Xeon).", "r²SCAN relaxation, 127 runs (168 atoms): 91 to 1,007 s each on 16 vCPUs (AMD EPYC, Intel Xeon).", "HSE06 single point, 4 runs (168 atoms): 656 to 1,028 s each on 16 vCPUs (AMD EPYC, Intel Xeon)."]}